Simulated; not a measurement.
{"formula": "AgZnF5", "space_group": "P2_1/c", "property": "magnetic ground state among collinear orders", "method": {"name": "r²SCAN", "program": "dft", "known_error": "On insulators without a U in our tests, it told rightly whether a magnet has a net moment or is an antiferromagnet in 124 of 135, missed measured ordered moments by 0.4 μB on average, and gave an order to 9 of 22 that really have none. Its competing phases and elements may have used any of our builds. Put on one zero, their energies agreed within 0.13 meV per atom in nine of ten, but about one magnetic run in fifty ended in another state."}, "caution": "Some of these results are doubtful; see the notes after them.", "structure": {"cell": {"a": 5.246, "b": 9.483, "c": 8.399, "beta": 109.48}, "sites": [["Ag", "4e", 0.1035, 0.2431, 0.3679], ["Zn", "4e", 0.4883, 0.0061, 0.7919], ["F", "4e", 0.1578, 0.6107, 0.2679], ["F", "4e", 0.1852, 0.6292, 0.6295], ["F", "4e", 0.2578, 0.1409, 0.6529], ["F", "4e", 0.3669, 0.1101, 0.9932], ["F", "4e", 0.3915, 0.1137, 0.3602]], "relaxed_in": "r²SCAN", "starting_structure": "a calculated one from the Alexandria database"}, "values": {"magnetic_order": "none", "kind_of_order_is_decided_in_this_method": true, "net_moment_μB_per_formula_unit": 0.0}, "ground_state": {"method": "r²SCAN", "program": "dft", "energy_above_hull_meV_per_atom": 70}, "notes_on_the_results": {"notes": ["No lower state came from starting with parallel or opposed spins.", "In r²SCAN, a gap as narrow as this crystal's is often half the real one, or less."]}}